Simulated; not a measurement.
{"subject": "A step of wet etching: the Si–C bond of Si(OSiH₃)(OH)₂–CH₃, attacked in water by H₂O₂ with F⁻, as an oxidant, with 3 further water molecules", "context": "The cluster is a free molecule that stands for one site of a low-k organosilicate, with no lattice to hold it. The etchant is met in buffered HF with H₂O₂. Clusters and etchants are crossed systematically, so this needn't be a workable etch, and one step's rate isn't a film's etch rate.", "cluster_smiles": "O[Si:1](O)(O[SiH3])[CH3:2]", "etchant_smiles": "[OH:3][OH:4].[F-]", "numbered_atoms": "1 is the centre, 2 leaves it, and 3 or an atom like it attacks, and parts from 4. Protons on N, O, S and halogens are free to move, so the names are of the starting forms.", "total_charge": -1, "method": {"search": "A learned potential (OrbMol-v2), with a correction for the solvent that we fitted to DFT, searched at random for the complexes, intermediates and saddles, with protons passing directly or by way of the other molecules. It kept only paths on which the named etchant breaks the named bond, though a water may bind the centre too, and which leave the cluster's other bonds whole. So an attack by another of the molecules, on another bond or on a capping group may be faster. Most of that search ran on a quicker network that we taught to copy the potential, which then refined the lowest. All structures are closed shells, so no path by way of radicals, or of the solid's own electrons and holes, was searched.", "structures_and_vibrations": "B3LYP-D4 in PySCF, in a C-PCM continuum of water with SMD's radii (but at least 2 Å for metals), then converged the lowest candidates, followed each saddle downhill to both its ends by relaxations in short steps, and gave the vibrations, by differences of its forces. Its basis is def2-SVP on H to F, and def2-TZVP on heavier atoms without the main groups' f functions, with diffuse functions on N, chalcogens and halogens. Every structure, vibration and energy here is from DFT or beyond. ", "energies": "Final energies are single points by PySCF, in the def2-TZVPD basis with density fitting, in SMD's continuum of water at 25 °C, with SMD18's radii for Br and I and at least 2 Å for each metal. Elements past Kr have def2's scalar-relativistic core potentials, and there is no other relativity, no spin–orbit coupling and no counterpoise correction. The second continuum is C-PCM, with 1.2 times the van der Waals radii (1.32 Å for H, and at least 2.4 Å for metals) and no surface tensions. The values in a vacuum are on the same structures. There most ions with two or more negative charges don't bind their last electrons, which only the basis holds in. CCSD(T) is a composite estimate of its basis limit in a vacuum, with ωB97M-V's solvation energy added: Hartree–Fock in quadruple zeta, MP2's correlation extrapolated from triple and quadruple zeta (both by PySCF), and Psi4's DLPNO-CCSD(T) less its local MP2 in triple zeta, with its normal cut-offs, but for a tight one on pairs and looser ones on triples. The bases are jun-cc-pV(n+d)Z for H, B to F and Al to Cl, cc-pwCVnZ for the d block, and aug-cc-pwCVnZ less its highest diffuse shell for the heavier p block, with core potentials from Cu on. The d block's outer cores and the heavier p block's d shells are correlated, and other cores are frozen. On 14 small reactions of ours, the local approximation was 0.014 eV (0.6% of their mean size) from canonical CCSD(T) on average, and at most 0.04 eV (3%), and bound every complex a little too weakly. ωB97M-V was repeated in def2-QZVPPD, as a check of the basis. Psi4 repeated ωB97M-V as a second code, with PCMSolver's IEF-PCM on the same spheres, in the median of five tilings. It began from PySCF's orbitals in a small basis, and took from PySCF SMD's surface tensions and any core potentials' integrals.", "charges_and_bond_orders": "Charges, Wiberg's bond orders (both in intrinsic atomic orbitals) and frontier levels are ωB97M-V's in SMD. Atoms are numbered by their lines in that point's own structure, and angles are in degrees.", "free_energies": "A free energy adds to each method's energy the zero-point and thermal terms of a rigid rotor and harmonic oscillator, with Grimme's free-rotor entropy for soft modes, at 1 mol/L. Each state is the lowest arrangement that was found for it, with no symmetry number or entropy of conformers, so values are for one bond. Changes of conformer and of hydrogen bonds, the moves of protons away from an intermediate's centre or within the reactants' and products' complexes, and a metal's uptake of water are all taken to be fast.", "barriers_and_rates": "The barrier is the largest rise in free energy along the path, from the separate reactants, their complex, or any intermediate that is reached before that rise's top. B3LYP-D4, with estimated thermal terms, judges which minima off the path are so reached. But where such a minimum seemed deep enough to raise the barrier, and its way in lay within about 30 kJ/mol of that top, ωB97M-V at 25 °C settles it for all methods. Every method's barrier is along the path that is lowest by ωB97M-V, which needn't be its own lowest. Rates are Eyring's, with no tunnelling or recrossing. The continuum is that of pure water at 25 °C at every temperature, which is a rough stand-in for a hot or concentrated bath, and its own entropy is counted in the energy. Bringing molecules together costs a gas's entropy here, so a barrier from the separate reactants probably grows too fast with temperature, by roughly 15 kJ/mol in 100 K, and these rates give no reliable activation energy."}, "known_errors": "These calculations missed their check against measurements, in every method. On 31 measured rates of molecules in water, ωB97M-V's barriers are 13 kJ/mol (17%) off on average, which is over a hundredfold in rate. It orders 49 of 53 clearly different pairs of molecules' rates rightly, but its differences are about as far off as the measured ones are large. Against 19 etch rates of Si, Ge and their compounds, each taken as one site's barrier, it's 27 kJ/mol (30%) off, and orders only 16 of 21 clear pairs rightly, so it doesn't predict selectivities. Its 22 activation energies are 30 kJ/mol (51%) too low on average. No molecule tested an oxidation, fluoride's attack on Si, or any bond of Si or Ge but Si–O, and nothing tested HfO₂, ZrO₂, a low-k film or any III–V compound but AlN. In our oxidations by peroxides, ωB97M-V is on average 14 kJ/mol (about 12% of the barrier) above CCSD(T) at 100 highest saddles whose O–O is over 1.7 Å, by up to 49, but on average level with it at 292 shorter ones. So a barrier with a long O–O is probably too high, and its choice between two mechanisms with unlike O–O lengths is unreliable. The products' complex is the lowest oxidised form that was found, which may lie further steps beyond the last saddle. In our own tests, three new searches in place of the one, with an earlier and less thorough way of following them up, moved 102 barriers by 4 kJ/mol (6%) on average, 13 of them by over 10, and by at most 26. Converging and vibrating the structures again in a triple-zeta basis on every atom moved 21 smaller cases' barriers by 1.2 kJ/mol (1.4%) on average, and by at most 4. The forces leave out the grid's response. Adding it, on a finer grid, moved 34 structures' free energies by 0.3 kJ/mol on average (0.4% of a typical barrier), and by at most 3.", "separate_reactants": {"about": "The zero of every level is the cluster alone at 1 mol/L, and the etchant together with its waters at 1 mol/L, each in the continuum. That leaves out the coming together of F⁻ and H₂O₂ from a dilute bath, whose free energy is −6 kJ/mol by ωB97M-V at 1 mol/L, from three waters round each. The etchant's waters are arranged as in a further search, for forms with fewer hydrogen bonds, whose softer vibrations lower the free energy. ", "cluster": {"centre": "Si2", "centre's_charge": 1.86, "centre's_neighbours": [{"atoms": "Si2–C1", "group": "CH₃, which leaves", "length_ang": 1.839, "bond_order": 0.8, "charge": -0.94}, {"atoms": "Si2–O3", "group": "OH", "length_ang": 1.648, "bond_order": 0.75, "charge": -0.91, "hydrogen_bonds_accepted": 0, "angle_from_the_leaving_atom": 107}, {"atoms": "Si2–O4", "group": "OH", "length_ang": 1.653, "bond_order": 0.74, "charge": -0.92, "hydrogen_bonds_accepted": 0, "angle_from_the_leaving_atom": 114}, {"atoms": "Si2–O5", "group": "O(Si)", "length_ang": 1.635, "bond_order": 0.72, "charge": -1.02, "hydrogen_bonds_accepted": 0, "angle_from_the_leaving_atom": 112}], "highest_filled_eV": -10.98, "lowest_empty_eV": 0.73}, "etchant_with_its_waters": {"molecules": "H₂O₂ + F⁻ + 3 H₂O", "highest_filled_eV": -10.671, "imaginary_modes_counted_as_real_per_cm": ["10i"]}}, "mechanism": "oxidation in several steps", "lowest_path_found": [{"point": "the reactants' complex", "molecules": "Si₂CH₈O₃ + H₂O₂ + F⁻ + 3 H₂O", "free_energy_at_25_C_kJ_per_mol": {"ωB97M-V": 24.6, "PBE0-D3(BJ)": 17.8, "r²SCAN-D4": 13.1, "LC-ωPBE-D3(BJ)": 28.3, "ωB97M-V in C-PCM": 18.3}, "energy_without_thermal_terms_by_ωB97M-V_kJ_per_mol": -61.8, "centre": "Si2", "centre's_charge": 1.82, "centre's_neighbours": [{"atoms": "Si2–C6", "group": "CH₃, which leaves", "length_ang": 1.841, "bond_order": 0.81, "charge": -0.94}, {"atoms": "Si2–O1", "group": "OH", "length_ang": 1.648, "bond_order": 0.75, "charge": -0.92, "hydrogen_bonds_accepted": 1, "angle_from_the_leaving_atom": 108}, {"atoms": "Si2–O3", "group": "OH", "length_ang": 1.648, "bond_order": 0.74, "charge": -0.92, "hydrogen_bonds_accepted": 1, "angle_from_the_leaving_atom": 113}, {"atoms": "Si2–O4", "group": "O(Si)", "length_ang": 1.641, "bond_order": 0.72, "charge": -1.01, "hydrogen_bonds_accepted": 0, "angle_from_the_leaving_atom": 110}]}, {"point": "saddle 1", "what": "Between the two ends of its descents, Si2–O8 forms and H22 moves from O8 to F9.", "unstable_mode_per_cm": "58i", "that_mode_mostly_changes": ["Si2–O8", "F9–H22", "O8–H22"], "free_energy_at_25_C_kJ_per_mol": {"ωB97M-V": 92.2, "PBE0-D3(BJ)": 92.5, "r²SCAN-D4": 84.0, "LC-ωPBE-D3(BJ)": 97.9, "ωB97M-V in C-PCM": 88.7}, "energy_without_thermal_terms_by_ωB97M-V_kJ_per_mol": 15.4, "centre": "Si2", "centre's_charge": 1.77, "centre's_neighbours": [{"atoms": "Si2–C6", "group": "CH₃, which leaves", "length_ang": 1.865, "bond_order": 0.78, "charge": -0.92}, {"atoms": "Si2–O1", "group": "OH", "length_ang": 1.668, "bond_order": 0.73, "charge": -0.9, "hydrogen_bonds_accepted": 0, "angle_from_the_leaving_atom": 120}, {"atoms": "Si2–O3", "group": "OH", "length_ang": 1.682, "bond_order": 0.69, "charge": -0.87, "hydrogen_bonds_accepted": 1, "angle_from_the_leaving_atom": 119}, {"atoms": "Si2–O4", "group": "O(Si)", "length_ang": 1.744, "bond_order": 0.57, "charge": -1.02, "hydrogen_bonds_accepted": 1, "angle_from_the_leaving_atom": 97}, {"atoms": "Si2–O8", "group": "OH(O)", "length_ang": 2.06, "bond_order": 0.31, "charge": -0.42, "hydrogen_bonds_accepted": 0, "angle_from_the_leaving_atom": 84}], "other_changing_bonds": [{"atoms": "O8–H22", "length_ang": 1.122, "bond_order": 0.51}, {"atoms": "F9–H22", "length_ang": 1.241, "bond_order": 0.32}]}, {"point": "intermediate 1", "what": "an adduct", "molecules": "Si₂CH₉O₅⁻ + HF + 3 H₂O", "free_energy_at_25_C_kJ_per_mol": {"ωB97M-V": 81.7, "PBE0-D3(BJ)": 81.9, "r²SCAN-D4": 71.1, "LC-ωPBE-D3(BJ)": 89.0, "ωB97M-V in C-PCM": 69.1}, "energy_without_thermal_terms_by_ωB97M-V_kJ_per_mol": -2.5, "centre": "Si2", "centre's_charge": 1.76, "centre's_neighbours": [{"atoms": "Si2–C6", "group": "CH₃, which leaves", "length_ang": 1.873, "bond_order": 0.76, "charge": -0.91}, {"atoms": "Si2–O1", "group": "OH", "length_ang": 1.679, "bond_order": 0.71, "charge": -0.91, "hydrogen_bonds_accepted": 0, "angle_from_the_leaving_atom": 124}, {"atoms": "Si2–O3", "group": "OH", "length_ang": 1.683, "bond_order": 0.69, "charge": -0.89, "hydrogen_bonds_accepted": 1, "angle_from_the_leaving_atom": 118}, {"atoms": "Si2–O4", "group": "O(Si)", "length_ang": 1.761, "bond_order": 0.54, "charge": -1.01, "hydrogen_bonds_accepted": 1, "angle_from_the_leaving_atom": 94}, {"atoms": "Si2–O8", "group": "O(O)", "length_ang": 1.971, "bond_order": 0.38, "charge": -0.49, "hydrogen_bonds_accepted": 1, "angle_from_the_leaving_atom": 85}]}, {"point": "saddle 2", "what": "Between the two ends of its descents, C6–O7 forms, Si2–C6 breaks, O7–O8 breaks, H22 moves from O12 to O8 and H27 moves from F9 to O12.", "unstable_mode_per_cm": "559i", "that_mode_mostly_changes": ["O7–O8", "C6–O7"], "free_energy_at_25_C_kJ_per_mol": {"ωB97M-V": 176.3, "PBE0-D3(BJ)": 157.0, "r²SCAN-D4": 117.9, "LC-ωPBE-D3(BJ)": 197.3, "ωB97M-V in C-PCM": 171.0}, "energy_without_thermal_terms_by_ωB97M-V_kJ_per_mol": 104.8, "centre": "Si2", "centre's_charge": 1.79, "centre's_neighbours": [{"atoms": "Si2–C6", "group": "CH₃, which leaves", "length_ang": 2.015, "bond_order": 0.55, "charge": -0.82}, {"atoms": "Si2–O1", "group": "OH", "length_ang": 1.664, "bond_order": 0.71, "charge": -0.94, "hydrogen_bonds_accepted": 0, "angle_from_the_leaving_atom": 97}, {"atoms": "Si2–O3", "group": "OH", "length_ang": 1.681, "bond_order": 0.7, "charge": -0.92, "hydrogen_bonds_accepted": 0, "angle_from_the_leaving_atom": 91}, {"atoms": "Si2–O4", "group": "O(Si)", "length_ang": 1.766, "bond_order": 0.54, "charge": -1.01, "hydrogen_bonds_accepted": 1, "angle_from_the_leaving_atom": 165}, {"atoms": "Si2–O7", "group": "O(O)", "length_ang": 1.716, "bond_order": 0.6, "charge": -0.51, "hydrogen_bonds_accepted": 0, "angle_from_the_leaving_atom": 74}], "other_changing_bonds": [{"atoms": "C6–O7", "length_ang": 2.259, "bond_order": 0.2}, {"atoms": "O7–O8", "length_ang": 1.67, "bond_order": 0.73}, {"atoms": "O8–H22", "length_ang": 1.068, "bond_order": 0.58}, {"atoms": "O12–H22", "length_ang": 1.422, "bond_order": 0.26}]}, {"point": "the products' complex", "molecules": "Si₂CH₈O₄ + F⁻ + 4 H₂O", "free_energy_at_25_C_kJ_per_mol": {"ωB97M-V": -315.2, "PBE0-D3(BJ)": -314.3, "r²SCAN-D4": -321.0, "LC-ωPBE-D3(BJ)": -309.4, "ωB97M-V in C-PCM": -323.3}, "energy_without_thermal_terms_by_ωB97M-V_kJ_per_mol": -397.1, "centre": "Si2", "centre's_charge": 1.93, "centre's_neighbours": [{"atoms": "Si2–C6", "group": "CH₃(O), which leaves", "length_ang": 2.731, "bond_order": 0, "charge": -0.22}, {"atoms": "Si2–O1", "group": "OH", "length_ang": 1.623, "bond_order": 0.79, "charge": -0.95, "hydrogen_bonds_accepted": 0}, {"atoms": "Si2–O3", "group": "OH", "length_ang": 1.63, "bond_order": 0.77, "charge": -0.94, "hydrogen_bonds_accepted": 0}, {"atoms": "Si2–O4", "group": "O(Si)", "length_ang": 1.622, "bond_order": 0.73, "charge": -1.01, "hydrogen_bonds_accepted": 0}, {"atoms": "Si2–O8", "group": "O(C)", "length_ang": 1.652, "bond_order": 0.68, "charge": -0.75, "hydrogen_bonds_accepted": 1}], "imaginary_modes_counted_as_real_per_cm": ["28i", "5i"]}], "barrier": {"at_25_C_kJ_per_mol": {"ωB97M-V": 176.3, "PBE0-D3(BJ)": 157.0, "r²SCAN-D4": 117.9, "LC-ωPBE-D3(BJ)": 197.3, "ωB97M-V in C-PCM": 171.0}, "range_over_the_methods_kJ_per_mol": 79.4, "that_range_as_percent_of_ωB97M-V's_barrier": 45, "by_ωB97M-V_it_runs": "from the separate reactants to saddle 2", "its_parts_by_ωB97M-V_kJ_per_mol": {"energy_in_a_vacuum": 61.1, "the_continuum": 43.6, "zero_point_energy": 6.7, "thermal_enthalpy": -8.0, "minus_T_times_entropy": 72.8}, "the_same_rise_by_the_structures'_B3LYP-D4_kJ_per_mol": 160.5, "the_same_rise_in_repeats_kJ_per_mol": {"ωB97M-V/def2-QZVPPD": 179.6, "ωB97M-V by Psi4": 176.3}}, "rates": [{"celsius": 25, "barrier_by_ωB97M-V_kJ_per_mol": 176.3, "log10_of_the_rate_per_second_with_1_mol_per_L_of_etchant_with_its_parts_together": {"ωB97M-V": -18.1, "PBE0-D3(BJ)": -14.7, "r²SCAN-D4": -7.9, "LC-ωPBE-D3(BJ)": -21.8, "ωB97M-V in C-PCM": -17.2}}, {"celsius": 80, "barrier_by_ωB97M-V_kJ_per_mol": 189.2, "log10_of_the_rate_per_second_with_1_mol_per_L_of_etchant_with_its_parts_together": {"ωB97M-V": -15.1, "PBE0-D3(BJ)": -12.3, "r²SCAN-D4": -6.5, "LC-ωPBE-D3(BJ)": -18.2, "ωB97M-V in C-PCM": -14.3}}], "net_reaction": {"about": "That bond's reaction with the neutral reagent, between separate molecules in the continuum with no explicit water, each at 1 mol/L but for water, which is pure. The path's own products may differ from these, as by taking up water. Against eight measured equilibria, ωB97M-V's net reactions are 28 kJ/mol (109%) too favourable for the four in which HF replaces a borate's OH, and 6 (47%) off on average for the rest.", "smiles": "C[Si](O)(O)O[SiH3] + OO >> CO[Si](O)(O)O[SiH3] + O", "free_energy_at_25_C_kJ_per_mol": {"ωB97M-V": -326.9, "PBE0-D3(BJ)": -320.6, "r²SCAN-D4": -323.4, "LC-ωPBE-D3(BJ)": -326.1, "CCSD(T)": -336.6, "ωB97M-V in C-PCM": -328.5}, "energy_without_thermal_terms_by_ωB97M-V_kJ_per_mol": -343.6}, "other_saddles_or_held_points": {"about": "These are the structures' own B3LYP-D4 energies, with no thermal terms, above the reactants' complex. None is on the paths above.", "list": [{"between": ["the reactants' complex", "an adduct"], "is_a_saddle": true, "energy_kJ_per_mol": 55.9, "changing_bonds_ang": ["Si–F 2.13"]}]}, "starts_in_the_search": 6885, "series": ["Si–CH₃, with OH or OSiH₃ on the centre, in which what changes is the number of OSiH₃ groups on the centre", "Si(OSiH₃)(OH)₂–CH₃ with each etchant"], "structures_ang": {"the separate cluster": ["C -0.397 -0.706 -1.971", "Si 0.187 -0.639 -0.228", "O 1.637 -1.423 -0.179", "O -0.876 -1.294 0.856", "O 0.368 0.902 0.288", "Si 0.000 2.008 1.450", "H -0.552 -1.749 -2.290", "H -1.351 -0.166 -2.078", "H 0.341 -0.245 -2.646", "H 2.095 -1.509 0.671", "H -1.137 -2.221 0.750", "H 0.542 1.575 2.761", "H 0.614 3.298 1.059", "H -1.471 2.168 1.558"], "the reactants' complex": ["O -0.433 1.665 0.423", "Si -1.434 0.373 0.216", "O -0.614 -1.026 0.507", "O -1.914 0.264 -1.349", "Si -1.509 0.325 -2.941", "C -2.902 0.597 1.305", "O 3.002 -0.584 0.878", "O 3.245 -1.825 0.184", "F 1.061 -1.084 2.406", "O 1.955 1.352 -0.767", "O 0.603 1.444 3.124", "O 1.104 -1.834 -1.452", "H 0.456 1.610 -0.026", "H 0.016 -1.067 1.298", "H -1.528 -1.042 -3.512", "H -2.506 1.164 -3.649", "H -0.158 0.914 -3.113", "H -3.422 1.540 1.074", "H -3.613 -0.233 1.173", "H -2.595 0.623 2.363", "H 2.251 -0.812 1.525", "H 2.492 -1.864 -0.472", "H 2.363 0.630 -0.227", "H 1.776 0.948 -1.630", "H 0.808 0.493 2.954", "H 0.230 1.735 2.269", "H 0.415 -1.597 -0.782", "H 0.852 -2.711 -1.778"], "saddle 1": ["O -0.322 -1.838 -1.418", "Si -0.498 -0.496 -0.443", "O 0.618 -0.300 0.801", "O -1.729 -1.136 0.615", "Si -3.133 -1.969 0.472", "C -1.473 0.979 -1.034", "O 2.200 -0.479 -1.901", "O 0.987 0.256 -1.657", "F 1.659 2.519 -1.585", "O 3.572 2.650 0.259", "O -1.980 0.553 2.885", "O 3.278 -0.143 0.587", "H -0.754 -2.645 -1.104", "H 0.300 -0.626 1.656", "H -3.650 -2.256 1.832", "H -4.151 -1.192 -0.281", "H -2.902 -3.253 -0.244", "H -0.963 1.644 -1.742", "H -1.780 1.570 -0.156", "H -2.397 0.614 -1.514", "H 2.700 -0.401 -1.046", "H 1.295 1.334 -1.612", "H 2.868 2.666 -0.434", "H 3.621 1.703 0.496", "H -1.537 1.379 2.637", "H -1.890 -0.015 2.091", "H 2.323 -0.231 0.837", "H 3.738 -0.888 1.004"], "intermediate 1": ["O 0.365 -1.713 -1.376", "Si -0.094 -0.207 -0.792", "O 0.814 0.411 0.483", "O -1.335 -0.935 0.223", "Si -1.533 -2.472 0.754", "C -1.288 0.946 -1.660", "O 2.488 -0.204 -2.156", "O 1.259 0.553 -2.007", "F 1.905 2.850 -1.936", "O -2.633 0.804 1.866", "O -0.171 0.385 3.076", "O 3.470 0.500 0.275", "H 1.202 -1.678 -1.871", "H 0.447 0.294 1.390", "H -0.298 -3.026 1.368", "H -2.592 -2.449 1.797", "H -1.975 -3.391 -0.326", "H -1.987 1.380 -0.929", "H -1.889 0.359 -2.375", "H -0.809 1.764 -2.216", "H 2.992 0.022 -1.327", "H 1.617 1.847 -1.954", "H -2.244 0.217 1.170", "H -2.674 1.682 1.457", "H -0.214 -0.483 3.504", "H -1.099 0.579 2.804", "H 3.777 1.419 0.276", "H 2.497 0.548 0.480"], "saddle 2": ["O 1.110 1.280 0.530", "Si -0.504 1.637 0.347", "O -0.926 3.247 0.582", "O -0.904 1.160 2.000", "Si 0.043 0.974 3.331", "C -0.483 1.893 -1.651", "O -1.602 0.482 -0.289", "O -2.346 -0.526 0.815", "F 0.896 -2.060 -1.227", "O 1.142 -3.815 -3.138", "O 2.424 0.003 -1.492", "O -0.865 -2.503 0.506", "H 1.603 0.946 -0.259", "H -1.142 3.472 1.498", "H 0.920 2.154 3.537", "H 0.885 -0.246 3.250", "H -0.858 0.840 4.504", "H 0.290 2.681 -1.695", "H -0.145 1.033 -2.240", "H -1.417 2.292 -2.065", "H -1.971 -0.039 1.609", "H -1.740 -1.395 0.685", "H 1.068 -3.155 -2.396", "H 1.949 -4.315 -2.944", "H 1.835 -0.804 -1.431", "H 2.251 0.375 -2.369", "H -0.159 -2.324 -0.206", "H -1.354 -3.286 0.210"], "the products' complex": ["O -1.388 -0.657 1.055", "Si -1.357 0.472 -0.111", "O -0.697 1.885 0.361", "O -2.874 0.805 -0.577", "Si -4.186 0.415 -1.491", "C -0.156 0.534 -2.563", "O 1.308 -2.279 4.371", "O -0.510 -0.178 -1.372", "F 0.927 -1.097 2.064", "O 1.753 -1.596 -0.428", "O 1.655 1.414 1.552", "O 3.224 0.713 -0.653", "H -0.513 -0.875 1.500", "H 0.196 1.811 0.804", "H -3.787 -0.492 -2.594", "H -5.196 -0.254 -0.638", "H -4.754 1.664 -2.049", "H 0.493 1.392 -2.327", "H 0.386 -0.156 -3.224", "H -1.056 0.895 -3.086", "H 2.178 -1.990 4.682", "H 1.185 -1.821 3.498", "H 1.531 -1.514 0.532", "H 0.956 -1.231 -0.866", "H 2.287 1.282 0.809", "H 1.447 0.492 1.847", "H 2.785 -0.176 -0.627", "H 4.159 0.540 -0.469"]}, "run_times": ["search by a learned potential (OrbMol-v2) plus a model of solvation (28 atoms): 934 s on 32 vCPUs (AMD EPYC).", "convergence of saddles, with the descents to their ends, by B3LYP-D4 in C-PCM water, in PySCF, 5 runs (28 atoms): 84 to 720 s each on 8 vCPUs (AMD EPYC, Intel Xeon).", "relaxation of the lowest candidates by B3LYP-D4 in C-PCM water, in PySCF, 3 runs (28 atoms): 562 to 951 s each on 8 vCPUs (AMD EPYC).", "vibrations by B3LYP-D4 in C-PCM water, in PySCF, 6 runs (15 to 28 atoms): 139 to 1,447 s each on 16 vCPUs (AMD EPYC, Intel Xeon).", "search by a learned potential (OrbMol-v2) plus a model of solvation, 3 runs (14 to 15 atoms): 100 to 355 s each on 16 vCPUs (AMD EPYC, Intel Xeon).", "relaxation of the lowest candidates by B3LYP-D4 in C-PCM water, in PySCF, 5 runs (3 to 15 atoms): 17 to 220 s each on 4 vCPUs (AMD EPYC).", "vibrations by B3LYP-D4 in C-PCM water, in PySCF, 4 runs (3 to 14 atoms): 7 to 393 s each on 4 vCPUs (AMD EPYC).", "search by a learned potential (OrbMol-v2) plus a model of solvation, 2 runs (3 to 4 atoms): 10 to 60 s each on 4 vCPUs (AMD EPYC).", "def2-TZVPD single points in PySCF, in four functionals in SMD water, and in ωB97M-V also in C-PCM and a vacuum, 10 runs (3 to 28 atoms): 18 to 1,376 s each on 4 vCPUs (AMD EPYC).", "ωB97M-V/def2-QZVPPD single point in SMD water, in PySCF, 5 runs (28 atoms): 305 to 614 s each on 16 vCPUs (AMD EPYC, Intel Xeon).", "ωB97M-V/def2-QZVPPD single point in SMD water, in PySCF, 2 runs (14 atoms): 111 to 157 s each on 4 vCPUs (AMD EPYC, Intel Xeon)."]}